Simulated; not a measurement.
{"formula": "Y3Al5O12", "space_group": "Ia-3d", "property": "the gap and the moments in a hybrid functional", "method": {"name": "a hybrid functional, starting from the crystal as relaxed in r²SCAN", "program": "dft", "settings": {"hybrid": "r2SCANh"}, "run_in": "r²SCANh", "as_run": ["The DFT code calculated the crystal as relaxed in r²SCAN, with no atom moved, in r²SCANh, which has 10% exact exchange at every range, with the rest of exchange and correlation from r²SCAN."], "in_general": "Bands and any moments are made self-consistent in the hybrid from the ground state's magnetic order, with atoms held and without spin–orbit coupling. The less a crystal screens, the more exact exchange it needs. In our tests against 125 nonmagnetic solids' measured gaps, HSE06 was mostly nearer where PBE0 gave under 5 eV, which averaged 0.5 too wide. PBE0 was nearer above. Beyond 6.5 eV both fell short. The DFT code gives the levels and the moments, and our own scripts find the band edges among them."}, "notes": ["The DFT code calculated the crystal as relaxed in r²SCAN, with no atom moved, in r²SCANh, which has 10% exact exchange at every range, with the rest of exchange and correlation from r²SCAN."], "values": {"band_gap_by_r²SCANh_in_eV": 6.0}, "structure": {"cell": {"a": 12.01}, "sites": [["Y", "24c", 0.125, 0, 0.25], ["Al", "16a", 0, 0, 0], ["Al", "24d", 0.375, 0, 0.25], ["O", "96h", 0.0307, 0.0504, 0.6489]], "relaxed_in": "r²SCAN", "starting_structure": "a measured one from the Crystallography Open Database"}, "notes_on_the_results": {"notes": ["Band gap (r²SCANh): 6.00 eV, direct, at Γ. r²SCAN's own gap is 5.10 eV, and direct."]}, "run_times": {"this_calculation": ["r²SCANh single point with band energies (80 atoms, 2×2×2 k-mesh, bands at 1 k-point): 32 s on 32 vCPUs (AMD EPYC)."]}}